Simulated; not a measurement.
{"formula": "LaPd2Zn2", "space_group": "I4/mmm", "property": "relaxed structure and formation energy", "method": {"name": "r²SCAN", "program": "dft", "known_error": "On alloys and other crystals with few anions or none in our tests, it missed measured formation enthalpies by 0.05 eV per atom and volumes by 1.5% on average. Its competing phases and elements may have used any of our builds. Put on one zero, their energies agreed within 0.13 meV per atom in nine of ten, but about one magnetic run in fifty ended in another state."}, "notes": ["A learned potential took the relaxation's first steps, and DFT finished it. No distortion of lower symmetry was looked for, except any that an order of spins or orbitals brings, so the crystal may be unstable against one.", "The hull is built from a list of measured and predicted phases of these elements, in the same method. Most of those were relaxed by a learned potential and then loosely by DFT, which in a few left the potential's cell as it was.", "In our tests the cohesive energies of 22 transition metals missed by 0.4 eV per atom on average, and a compound carries its elements' errors in proportion.", "The states at the Fermi level are averaged over about 0.1 eV.", "The formation energy is relative to double hcp La, fcc Pd (ferromagnetic in r²SCAN, unlike the real metal; the moments lower that metal by about 10 meV per Pd atom) and hcp Zn.", "Our list of phases has no other structure of this formula, so none was compared."], "structure": {"cell": {"a": 4.132, "c": 11.391}, "sites": [["La", "2a", 0, 0, 0], ["Pd", "4e", 0, 0, 0.3819], ["Zn", "4d", 0, 0.5, 0.25]], "relaxed_in": "r²SCAN", "before_relaxation": {"source": "a calculated one from the Open Quantum Materials Database", "space_group": "I4/mmm", "cell": {"a": 4.071, "c": 11.929}, "sites": [["La", "2a", 0, 0, 0], ["Pd", "4e", 0, 0, 0.3861], ["Zn", "4d", 0, 0.5, 0.25]]}}, "values": {"formation_energy_eV_per_atom": -0.664, "energy_above_hull_meV_per_atom": 33, "cohesive_energy_eV_per_atom": 3.68, "band_gap_eV": 0.0, "states_at_fermi_level_per_eV_per_atom": 0.46, "unenhanced_sommerfeld_coefficient_mJ_per_K2_per_mol_of_atoms": 1.08, "density_g_per_cm3": 8.24, "volume_Å3_per_atom": 19.45, "magnetic_order": "none", "dimensions_of_bonding": 3, "is_polar": false, "nearest_neighbours_Å": {"Pd–Zn": 2.55, "La–Pd": 3.22}, "neighbours": {"La": "8 Pd at 3.22 Å and 8 Zn at 3.52 Å", "Pd": "4 Zn at 2.55 Å, 1 Pd at 2.69 Å and 4 La at 3.22 Å", "Zn": "4 Pd at 2.55 Å, 4 Zn at 2.92 Å and 4 La at 3.52 Å [distorted cuboctahedron]"}, "lowest_mixture_of_other_formulas": [{"formula": "LaPd2Zn3", "space_group": "P6/mmm", "share_of_atoms": 0.654, "formation_energy_eV_per_atom": -0.64, "structure_is_by_analogy": true}, {"formula": "La6Pd13Zn4", "space_group": "Im-3m", "share_of_atoms": 0.279, "formation_energy_eV_per_atom": -0.825, "structure_is_from": "the Materials Project"}, {"formula": "La3Pd4Zn4", "space_group": "Immm", "share_of_atoms": 0.067, "formation_energy_eV_per_atom": -0.721, "structure_is_from": "the Materials Project"}], "energy_above_that_mixture_meV_per_atom": 33}, "notes_on_the_results": {"notes": ["No lower state came from starting with parallel or opposed spins."]}, "run_times": {"relaxation_and_ground_state": ["The learned potential PET-MAD, first guess at the structure, which DFT may not use (5 atoms): 15 s on 4 vCPUs (AMD EPYC).", "r²SCAN single point, 10 runs: from 5 s (5 atoms, 576 k-points, light settings) to 20 s (10 atoms, 200 k-points, spin-polarised, light settings) on 4 vCPUs (AMD EPYC), summing to 96 s.", "r²SCAN single point (10 atoms, 288 k-points, spin-polarised, light settings): 12 s on 16 vCPUs (AMD EPYC).", "r²SCAN relaxation (5 atoms, 400 k-points, 6 steps): 15 s on 4 vCPUs (AMD EPYC).", "r²SCAN single point with band energies (5 atoms, 512 k-points, bands at 187 k-points): 16 s on 4 vCPUs (AMD EPYC).", "Together these used 13 vCPU-minutes."]}}